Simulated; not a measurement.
{"formula": "BiCuW2O8", "space_group": "P-1", "property": "point defect", "of": {"defect": "W vacancy"}, "method": {"name": "DD-RSH-CAM supercell at one k-point, with the atoms held where r²SCAN left them after a search in PBEsol, and corrected for its size", "program": "VASP 6.6.1, with our DFT code for the band gap and the permittivities, and pydefect 0.10.1 for the correction"}, "notes": ["The remaining notes are on the crystal's structure and ground state.", "A measured crystal that otherwise matches it is reported with a distortion to a lower symmetry, which the calculated one lacks.", "r²SCAN binds monovalent Cu in oxides too weakly against divalent Cu and the metal, by about 0.1 eV for each Cu atom in our test against measurement. So it makes Cu₂O unstable against CuO and Cu, though the real one is stable.", "r²SCAN puts Cu's and Ag's filled d levels too high, so such a compound's gap is typically 0.8 to 1.5 eV too narrow, and can close.", "With spin–orbit coupling a gap in r²SCAN is usually too narrow, so it needn't be nearer the real one than the gap without."], "caution": "Some of these results are doubtful; see the notes after them.", "structure": {"cell": {"a": 5.01, "b": 6.052, "c": 6.161, "alpha": 109.45, "beta": 92.08, "gamma": 112.49}, "sites": [["Bi", "1a", 0, 0, 0], ["Cu", "1f", 0.5, 0, 0.5], ["W", "2i", 0.2443, 0.4767, 0.6667], ["O", "2i", 0.003, 0.254, 0.7759], ["O", "2i", 0.032, 0.6899, 0.6623], ["O", "2i", 0.4608, 0.2968, 0.5227], ["O", "2i", 0.4965, 0.7255, 0.9244]], "relaxed_in": "r²SCAN", "starting_structure": "a measured one from the Crystallography Open Database"}, "values": {"stable_charges": null, "transition_levels": null}, "ground_state": {"method": "r²SCAN", "program": "our DFT code", "energy_above_hull_meV_per_atom": 28, "magnetic_order": "none"}, "notes_on_the_results": {"notes": ["Charges from +2 to −6 were calculated, in a supercell of 60 atoms whose images lie 9.5 Å apart. There, at one mean-value k-point, away from Γ, VASP relaxed 67 defect structures with PBEsol, and then, with r²SCAN, the best at each charge that the defect held. A relaxation stops, often at its first step in the second functional, once it is predicted to gain under 4 meV more in the first or 8 meV in the second, and that gain is counted. One that runs out of steps may have up to 50 meV left. The size correction (after Kumagai and Oba) uses a static permittivity of 20 to 78 by axis. Of two sites it is on the one that is lowest at a charge of −6, by 0.00 eV in PBEsol. Its other charges were started only there, and on another site its levels may differ.", "VASP then ran DD-RSH-CAM on eight of the defect's structures and on the perfect cell, with the atoms held. Those are the states that were stable in r²SCAN or might become so, and the hybrid hasn't tested any other charge. The valence-band top is the perfect cell's highest level, moved by r²SCAN's step from its k-point to the true top, and the gap of 3.2 eV is DD-RSH-CAM's by our DFT code. These values leave out spin–orbit coupling, which narrows the ground state's gap by 0.41 eV. DD-RSH-CAM's share of exact exchange falls from 100% at short range to 17% at long range, which is the inverse of the crystal's electronic permittivity, and is half way between at 0.4 Å. Where a band edge is made of d levels whose shell isn't full, DD-RSH-CAM's gap can be far too wide: by 1 to 3 eV in the monoxides from MnO to NiO (Liu et al., 2020, J. Phys.: Condens. Matter 32, 015502). In our tests it is 0.7 eV too wide in TiO₂, whose shell is empty, and in LiCoO₂, whose cobalt has no moment, it is 6.5 eV where HSE06 gives 4.2. In our tests DD-RSH-CAM gives Cu₂O its measured gap, but makes those of CuCl, CuBr and CuI 0.5 to 0.8 eV too wide.", "Its levels in DD-RSH-CAM aren't settled, since not every run finished soundly.", "Counting from the valence-band top, the study from r²SCAN's energies, in HSE06's gap of 2.3 eV, has (0/−1) not settled; (−1/−5) unsettled at 0.34 eV; (−5/−6) at 1.29 eV. That puts (−5/−6) 1.06 eV below HSE06's conduction-band bottom. Not all of that study's levels are settled.", "These further numbers aren't settled. By DD-RSH-CAM's own states, at −1, −2, −3, −4, −5 and −6, (−1/−4) lies 0.92 eV above the valence-band top, (−4/−5) lies 0.95 eV below the conduction-band bottom and (−5/−6) lies 0.27 eV inside the conduction band.", "The remaining notes are on the crystal's structure and ground state.", "The crystal's relaxation began in space group P1 with 12 atoms in the primitive cell, and ended within 0.03 Å of the higher symmetry of space group P-1."], "on_the_method": {"known_error": "This sort of defect wasn't checked systematically, but donors' levels deeper than 0.1 eV were 0.4 eV from measured ones on average, and anion vacancies' 0.2 eV."}}, "run_times": {"this_property": ["Our DFT code, r²SCAN DFPT permittivity and Born charges with their ground state (12 atoms, 150 k-points, further k-points of its own for the field's response): 38 s on 16 vCPUs (AMD EPYC).", "Our DFT code, RPA@r²SCAN dielectric matrix at one q-point with its ground state (12 atoms, 4 k-points, 667 empty bands, 150 eV screening cutoff): 22 s on 16 vCPUs (AMD EPYC).", "Our DFT code, DD-RSH-CAM single point (12 atoms, 120 k-points): 4.9 min on 16 vCPUs (AMD EPYC).", "Our DFT code, DD-RSH-CAM's screened stand-in single point with band energies (12 atoms, 120 k-points, bands at 5 k-points): 5.7 min on 16 vCPUs (AMD EPYC).", "Our DFT code, r²SCAN single point (12 atoms, 64 k-points): 11 s on 4 vCPUs (AMD EPYC).", "Our DFT code, r²SCAN single point (12 atoms, 240 k-points): 10 s on 16 vCPUs (AMD EPYC).", "Our DFT code, HSE06 single point with band energies (12 atoms, 120 k-points, bands at 5 k-points): 4.8 min on 16 vCPUs (AMD EPYC).", "Our DFT code, r²SCAN single point with band energies (12 atoms, 120 k-points, bands at 4 k-points): 25 s on 4 vCPUs (AMD EPYC).", "Our DFT code, r²SCAN DFPT Γ-point phonons, permittivity and Born charges with their ground state (12 atoms, 150 k-points, further k-points of its own for the field's response): 81 s on 16 vCPUs (AMD EPYC).", "pydefect, finite-size charge corrections, 86 runs: 2 to 5 s each on 4 vCPUs, summing to 3.4 min.", "Its runs, timed or not, include those on the perfect crystal, and the semilocal search for the defect's structures."]}}